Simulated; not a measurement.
{"formula": "La2Cu4Al3Sn", "space_group": "P-4m2", "property": "electric field gradients and quadrupole couplings", "method": {"name": "r²SCAN", "program": "dft", "known_error": "In our tests on 74 crystals, 83 quadrupole couplings of various elements lay typically 10% from the measured ones, and within 25% four times in five, though small ones can be far off."}, "notes": ["The gradients are for atoms at rest. Vzz is the tensor's principal value of largest size. A coupling is the size of eQVzz/h, for the isotope's tabulated quadrupole moment Q (Stone, IAEA, INDC(NDS)-0833, 2021). A site's number counts its element's sites in the structure's order.", "Spin–orbit coupling is left out, which can move the gradients at and beside Sn. In our tests it moved some heavy elements' by next to nothing, and Bi's in Bi₂Se₃ by over half."], "caution": "Some of these results are doubtful; see the notes after them.", "structure": {"cell": {"a": 4.322, "c": 10.356}, "sites": [["La", "2g", 0, 0.5, 0.2378], ["Cu", "1a", 0, 0, 0], ["Cu", "1b", 0.5, 0.5, 0], ["Cu", "2g", 0, 0.5, 0.6426], ["Al", "1c", 0.5, 0.5, 0.5], ["Al", "2g", 0, 0.5, 0.8838], ["Sn", "1d", 0, 0, 0.5]], "relaxed_in": "r²SCAN", "starting_structure": "a calculated one from the Alexandria database"}, "values": {"sites": {"La": {"Vzz_1e21_V_per_m2": 5.61, "asymmetry": 0.6, "isotope": "139La", "quadrupole_coupling_size_MHz": 28.0, "highest_NQR_line_MHz": 5.77}, "Cu1": {"Vzz_1e21_V_per_m2": -0.99, "asymmetry": 0.0, "Vzz_axis": "along c", "isotope": "63Cu", "quadrupole_coupling_size_MHz": 5.26, "highest_NQR_line_MHz": 2.63}, "Cu2": {"Vzz_1e21_V_per_m2": -0.66, "asymmetry": 0.0, "Vzz_axis": "along c", "isotope": "63Cu", "quadrupole_coupling_size_MHz": 3.54, "highest_NQR_line_MHz": 1.77}, "Cu3": {"Vzz_1e21_V_per_m2": -0.06, "asymmetry": 0.42, "Vzz_axis": "at right angles to c", "isotope": "63Cu", "quadrupole_coupling_size_MHz": 0.332, "highest_NQR_line_MHz": 0.171}, "Al1": {"Vzz_1e21_V_per_m2": -2.28, "asymmetry": 0.0, "isotope": "27Al", "quadrupole_coupling_size_MHz": 8.1, "highest_NQR_line_MHz": 2.43}, "Al2": {"Vzz_1e21_V_per_m2": 0.34, "asymmetry": 0.2, "isotope": "27Al", "quadrupole_coupling_size_MHz": 1.19, "highest_NQR_line_MHz": 0.355}, "Sn": {"Vzz_1e21_V_per_m2": -12.1, "asymmetry": 0.0}}}, "ground_state": {"method": "r²SCAN", "program": "dft", "energy_above_hull_meV_per_atom": 96, "magnetic_order": "none"}, "notes_on_the_results": {"notes": ["At Cu2, a coarser mesh of k-points changes the gradient by 13%.", "At Cu3, a coarser mesh of k-points changes the gradient by 10%.", "By Löwdin's projections, Cu1's d orbitals hold 9.70 electrons, and dxy + dx²−y² − (dxz + dyz)/2 − dz² is +0.01, with z along the axis of Vzz; Cu2's d orbitals hold 9.70 electrons, and dxy + dx²−y² − (dxz + dyz)/2 − dz² is 0.00, with z along the axis of Vzz; Cu3's d orbitals hold 9.70 electrons, and dxy + dx²−y² − (dxz + dyz)/2 − dz² is 0.00, with z along the axis of Vzz. These counts move charge from anions to cations, so they compare only between sites with like neighbours, and to about 0.03 electron. A positive imbalance makes Vzz more positive, but uneven p orbitals, which aren't counted, often outweigh it.", "At La, Al1, Al2 and Sn, a coarser mesh of k-points may change the gradient by up to a quarter, or by 0.04 × 10²¹ V/m² where it is small."]}, "run_times": {"this_property": ["r²SCAN single point with electric field gradients (10 atoms, 2,000 k-points): 26 s on 16 vCPUs (AMD EPYC).", "r²SCAN single point with electric field gradients (10 atoms, 968 k-points): 45 s on 4 vCPUs (AMD EPYC).", "r²SCAN single point (10 atoms, 432 k-points): 52 s on 4 vCPUs (AMD EPYC).", "Together these used 13 vCPU-minutes."]}}